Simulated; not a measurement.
{"title": "On bare MgO(100), one Mg atom takes 2 Cl and then 2 CH₃CN", "sort": "ligand addition", "process": "A model of a step in thermal atomic layer etching. Materials and reagents are varied systematically, so this pair needn't be a known or workable etch.", "surface": "bare MgO(100). The reacting atom is one of the top Mg atoms, chosen for its low coordination. It starts with 5 O as neighbours.", "notation": "Each energy is that of its equation's right side less the left, so it's negative where energy is released. What isn't in square brackets is a gas.", "series": [{"series": "On oxides, a metal atom takes 2 Cl and then 2 CH₃CN", "what_changes": "the surface", "here": "bare MgO(100)"}, {"series": "On the (100) face of a rock-salt oxide, a metal atom takes 2 Cl and then 2 CH₃CN", "what_changes": "the compound", "here": "MgO"}, {"series": "On bare MgO(100), one Mg atom takes 2 Cl and then 2 of a neutral base", "what_changes": "the ligand", "here": "CH₃CN"}, {"series": "On bare MgO(100), one Mg atom takes 2 Cl and then one CH₃CN after another", "what_changes": "their number", "here": 2}], "method": {"slab": "The slab was cut from the bulk crystal, with 3 planes, of which the lowest is held. Its back is bare and relaxed. For this record DFT relaxed all but the 32 held atoms of the slab's 96 (Mg₄₈O₄₈), in a periodic cell of 11.87 by 11.87 Å at 90° (1.41 nm²) that is 25 Å high.", "dft": "Plane-wave PAW DFT in our DFT code, with a cutoff of 570 eV (around which the plane waves fade out), the Γ point alone, Gaussian smearing of 0.02 eV and a dipole correction. Each gas is one molecule in a box, at the same cutoff. Structures were converged on r²SCAN+rVV10's own forces, to 0.03 eV/Å unless a doubt says otherwise, by our optimiser, in which a learned potential only chooses the next point. Each energy is then a single point with a search for lower electronic states, magnetic ones included. The values in HSE06-D3(BJ), rev-vdW-DF2, RPBE and ωB97M-V are such single points on r²SCAN+rVV10's structures, and not those methods' own minima or saddles. RPBE has no dispersion term, so can put a state that dispersion binds, as it does a large adsorbed molecule, far too high.", "search": "Each changed surface was searched with the potential PET-MAD-S 1.6, learned from r²SCAN without spin, with D3(BJ) added, in 528 to 864 relaxations from random starts, short hot dynamics, ligands placed anew, hops of anions and hops of protons. Only forms in which every ligand is whole and bonded to the reacting atom, and no other metal atom has moved by over 1.6 Å, were counted. Those counts include a deeper search, from new starts and with more moves of anions, for the surface with 2 Cl and 1 CH₃CN on its Mg atom and 2 H on its O atoms, the surface with 2 Cl and 2 CH₃CN on its Mg atom and 2 H on its O atoms and the surface without its Mg atom and with 2 H in its place. Some of its starts had the Cl and OH where other ligands' searches had put them. The vacancy was also searched without the limit on moves, which gained 0.1 eV at most. More starts were then made from these states' forms and their relatives' (with other ligands, or more or fewer, on this slab or a like one), and most were first relaxed and ranked with a second learned potential. Such a start led DFT to the given form of [the surface with 2 Cl and 1 CH₃CN on its Mg atom and 2 H on its O atoms]. This record's counts and times leave out that ranking, and the starts that weren't kept. Molecules' shapes and spins were searched with the learned potential OrbMol-v2. DFT relaxed the lowest one or few of each, and its own lowest is given. A lower form may exist.", "crystal": "The bulk crystal is MgO in the space group Fm-3m, relaxed in r²SCAN+rVV10, with a 8×8×8 mesh of k-points."}, "known_errors": ["This sort of step hasn't been checked against measurements on surfaces.", "A search with twice the effort and another seed led DFT to a form of one of the changed surfaces over 0.1 eV lower in 11 of 46 repeated cases (by up to 1.33 eV). Those repeats were made without any deeper search. On halides, slabs with 1.5 to 2.1 times the atoms changed 12 cases' energies by 0.076 eV on average (2.1% of their mean size), and by at most 0.22. VASP, on the same structures and where it found the same total moments, changed 26 cases' energies by 0.035 eV on average (1.3% of their mean size), and by at most 0.18. A finer k-mesh changed 24 cases' energies by 0.007 eV on average (0.2% of their mean size), and by at most 0.08.", "With two or more ligands on the atom, one search alone can miss a far lower form. ", "Molecules and crystals passed our check of the changes between like cases, against measured or tabulated enthalpies, which include the vibrations that these energies lack. r²SCAN+rVV10's mean errors, with their shares of the enthalpies' mean size, were 0.17 eV (5%) for 19 sublimations of halides, 0.10 eV (9%) for 13 gaseous dimers and adducts, 0.31 eV (33%) for 9 gas reactions that each exchange two to four F for Cl (half of it from InF₃ alone) and 0.33 eV (35%) for 4 reactions that form gaseous acetylacetonates. In the first two groups its values mostly lie above the enthalpies. On r²SCAN+rVV10's structures the four shares were 4, 8, 50 and 52% in HSE06-D3(BJ); 11, 10, 39 and 46% in rev-vdW-DF2; 43, 42, 41 and 53% in RPBE; 4, 5, 35 and 24% in ωB97M-V.", "Energies are electronic ones, extrapolated to no smearing, with no zero-point, thermal or entropy terms and no spin–orbit coupling. They hold for this slab and coverage, and the slab's size wasn't varied for this case.", "These are differences between minima. No barrier was calculated, nor any decomposition of the ligands, and each gas is the one written molecule, though some would condense or form larger ones."], "values": [{"quantity": "energy to take up the last ligand", "definition": "[the surface with 2 Cl and 1 CH₃CN on its Mg atom and 2 H on its O atoms] + CH₃CN → [the surface with 2 Cl and 2 CH₃CN on its Mg atom and 2 H on its O atoms]", "eV": {"r²SCAN+rVV10": -0.46, "HSE06-D3(BJ)": -0.42, "rev-vdW-DF2": -0.35, "RPBE": 0.28, "ωB97M-V": -0.52}, "agreement": "The 4 methods with dispersion agree on the sign, and span 0.17 eV, or 37% of r²SCAN+rVV10's value. RPBE, without dispersion, has the opposite sign to r²SCAN+rVV10."}, {"quantity": "energy for the atom to leave with its ligands", "definition": "[the surface with 2 Cl and 2 CH₃CN on its Mg atom and 2 H on its O atoms] → [the surface without its Mg atom and with 2 H in its place] + MgCl₂(CH₃CN)₂", "eV": {"r²SCAN+rVV10": 2.59, "HSE06-D3(BJ)": 3.0, "rev-vdW-DF2": 2.15, "RPBE": 0.53, "ωB97M-V": 2.62}, "agreement": "The 4 methods with dispersion agree on the sign, and span 0.85 eV, or 33% of r²SCAN+rVV10's value. RPBE, without dispersion, has the same sign as r²SCAN+rVV10."}, {"quantity": "energy of the whole removal from this site", "definition": "[the starting surface] + 2 HCl + 2 CH₃CN → [the surface without its Mg atom and with 2 H in its place] + MgCl₂(CH₃CN)₂", "eV": {"r²SCAN+rVV10": -0.92, "HSE06-D3(BJ)": -0.63, "rev-vdW-DF2": -0.75, "RPBE": -0.65, "ωB97M-V": -0.79}, "agreement": "The 4 methods with dispersion agree on the sign, and span 0.29 eV, or 32% of r²SCAN+rVV10's value. RPBE, without dispersion, has the same sign as r²SCAN+rVV10."}, {"quantity": "energy of the whole removal from the bulk crystal", "definition": "[one Mg atom's share of the bulk crystal] + 2 HCl + 2 CH₃CN → MgCl₂(CH₃CN)₂ + H₂O", "eV": {"r²SCAN+rVV10": -0.47, "HSE06-D3(BJ)": -0.27, "rev-vdW-DF2": -0.49, "RPBE": -0.87, "ωB97M-V": -0.4}, "agreement": "The 4 methods with dispersion agree on the sign, and span 0.22 eV, or 47% of r²SCAN+rVV10's value. RPBE, without dispersion, has the same sign as r²SCAN+rVV10."}], "notes": ["In the search for the surface with 2 Cl and 1 CH₃CN on its Mg atom and 2 H on its O atoms, DFT met a form 0.64 eV lower in which a ligand was no longer bonded to the reacting atom. That form was passed over, so the state may be metastable.", "In the search for the surface with 2 Cl and 2 CH₃CN on its Mg atom and 2 H on its O atoms, the learned potential met a form 1.24 eV below its own lowest, in which a ligand was no longer bonded to the reacting atom, and which DFT didn't calculate. That form was passed over, so the state may be metastable.", "With 2 Cl and 2 CH₃CN, the Mg atom has moved 3.0 Å from its site, and is already partly removed."], "states": {"about": "All of these are r²SCAN+rVV10's, unless a key names another method. An atom's number is its place in the cell, and a bonded neighbour is any atom within about 1.3 times the sum of the covalent radii. A slab's gap and edges are those of the whole thin slab at its k-points, surface states and underside included, so they aren't the material's own. Where a molecule has no bound empty level, its LUMO is a state of its box. The dipole is the whole cell's, and is positive where its positive end is on top. Numbers differ from state to state. Positions are those of the reacting atom, its ligands and their bonded neighbours, or of the atoms around a vacancy, with the vacuum along +z.", "each": [{"state": "the starting surface", "formula": "Mg₄₈O₄₈", "bonded_neighbours_Å": {"Mg74": "O58 2.08, O90 2.10, O89 2.10, O85 2.10, O86 2.10"}, "bonds_that_tie_it_to_the_surface_Å": {"Mg74": [2.08, 2.1, 2.1, 2.1, 2.1]}, "bader_charges_e": {"Mg74": 1.74}, "gap_eV": {"r²SCAN+rVV10": 4.09, "HSE06-D3(BJ)": 4.89}, "band_edges_from_the_vacuum_eV": {"r²SCAN+rVV10": {"highest_filled": -5.45, "lowest_empty": -1.36}, "HSE06-D3(BJ)": {"highest_filled": -6.1, "lowest_empty": -1.22}}, "dipole_e_Å": 0.0, "positions_Å": "O58 5.91 2.96 8.12; Mg74 5.91 2.96 10.20; O85 4.43 1.48 10.24; O86 4.43 4.44 10.24; O89 7.40 1.48 10.24; O90 7.40 4.44 10.24"}, {"state": "the surface with 2 Cl and 1 CH₃CN on its Mg atom and 2 H on its O atoms", "formula": "Mg₄₈C₂H₅NO₄₈Cl₂", "other_starts_relaxed_by_dft_lie_higher_by_eV": [0.23, 0.23], "bonded_neighbours_Å": {"Mg74": "O85 2.02, O86 2.02, N101 2.26, Cl100 2.51, Cl99 2.51", "H97": "O90 0.98", "H98": "O89 0.98"}, "bonds_that_tie_it_to_the_surface_Å": {"Mg74": [2.02, 2.02]}, "ligands'_bonds_to_metal_atoms_Å": ["Cl: Cl99–Mg74 2.51, Cl99–Mg75 2.74", "Cl: Cl100–Mg73 2.72, Cl100–Mg74 2.51", "CH₃CN: N101–Mg70 2.47, N101–Mg74 2.26"], "rise_from_its_starting_place_Å": 1.18, "bader_charges_e": {"Mg74": 1.75, "Cl99": -0.84, "Cl100": -0.84, "N101": -1.42, "sum over the ligands": -1.7}, "gap_eV": {"r²SCAN+rVV10": 4.06, "HSE06-D3(BJ)": 4.86}, "dipole_e_Å": 0.09}, {"state": "the surface with 2 Cl and 2 CH₃CN on its Mg atom and 2 H on its O atoms", "formula": "Mg₄₈C₄H₈N₂O₄₈Cl₂", "other_starts_relaxed_by_dft_lie_higher_by_eV": [0.09, 0.38, 0.38, 0.42, 0.42], "bonded_neighbours_Å": {"Mg74": "O89 1.97, N99 2.18, N105 2.23, Cl97 2.36, Cl98 2.37", "H111": "O90 0.97", "H112": "O85 0.97"}, "bonds_that_tie_it_to_the_surface_Å": {"Mg74": [1.97]}, "ligands'_bonds_to_metal_atoms_Å": ["Cl: Cl97–Mg74 2.36, Cl97–Mg78 2.59", "Cl: Cl98–Mg73 2.59, Cl98–Mg74 2.37", "CH₃CN: N99–Mg74 2.18", "CH₃CN: N105–Mg74 2.23, N105–Mg77 2.62"], "rise_from_its_starting_place_Å": 2.22, "bader_charges_e": {"Mg74": 1.74, "Cl97": -0.88, "Cl98": -0.88, "N99": -1.42, "N105": -1.43, "sum over the ligands": -1.84}, "gap_eV": {"r²SCAN+rVV10": 3.9, "HSE06-D3(BJ)": 4.72}, "band_edges_from_the_vacuum_eV": {"r²SCAN+rVV10": {"highest_filled": -5.1, "lowest_empty": -1.2}, "HSE06-D3(BJ)": {"highest_filled": -5.82, "lowest_empty": -1.1}}, "dipole_e_Å": 0.21, "positions_Å": "Mg73 5.95 -0.14 10.32; Mg74 7.36 1.52 12.42; Mg77 8.94 -0.07 10.22; Mg78 9.01 2.93 10.32; O85 4.36 1.46 10.24; O89 7.50 1.37 10.46; O90 7.41 4.51 10.24; Cl97 8.99 3.16 12.90; Cl98 5.72 -0.12 12.90; N99 5.83 3.03 12.77; C100 5.03 3.83 12.99; C101 4.05 4.81 13.38; H102 4.00 4.86 14.47; H103 4.33 5.79 12.98; H104 3.08 4.54 12.97; N105 8.90 -0.04 12.84; C106 9.67 -0.85 13.10; C107 10.64 -1.86 13.45; H108 11.63 -1.57 13.10; H109 10.36 -2.81 12.99; H110 10.65 -1.98 14.54; H111 6.81 3.85 10.61; H112 5.02 2.06 10.61"}, {"state": "CH₃CN", "formula": "C₂H₃N", "bader_charges_e": {"N1": -1.26}}, {"state": "the surface without its Mg atom and with 2 H in its place", "formula": "Mg₄₇H₂O₄₈", "other_starts_relaxed_by_dft_lie_higher_by_eV": [0.28], "bonded_neighbours_Å": {"H96": "O84 0.97", "H97": "O89 0.97", "O89": "H97 0.97, Mg78 2.12, Mg42 2.19, Mg74 2.20, Mg77 2.20", "O84": "H96 0.97, Mg69 2.12, Mg37 2.19, Mg70 2.20, Mg73 2.20", "O58": "Mg10 2.01, Mg42 2.04, Mg37 2.04, Mg38 2.06, Mg41 2.06", "O88": "Mg76 2.01, Mg73 2.05, Mg77 2.05, Mg41 2.10", "O85": "Mg71 2.01, Mg70 2.05, Mg74 2.05, Mg38 2.10"}, "gap_eV": {"r²SCAN+rVV10": 3.96, "HSE06-D3(BJ)": 4.78}, "dipole_e_Å": 0.04, "positions_Å": "O58 5.91 2.96 8.05; O84 4.41 1.46 10.28; O85 4.33 4.55 10.27; O88 7.50 1.37 10.27; O89 7.42 4.46 10.28; H96 5.07 2.12 10.54; H97 6.75 3.80 10.54"}, {"state": "MgCl₂(CH₃CN)₂", "formula": "MgC₄H₆N₂Cl₂", "bonded_neighbours_Å": {"Mg1": "N10 2.13, N4 2.13, Cl3 2.25, Cl2 2.25"}, "bader_charges_e": {"Mg1": 1.73, "Cl2": -0.88, "Cl3": -0.88, "N4": -1.4, "N10": -1.4}, "homo_lumo_gap_eV": {"r²SCAN+rVV10": 4.41, "HSE06-D3(BJ)": 5.43}, "positions_Å": "Mg1 8.74 8.17 8.64; Cl2 7.26 8.52 6.99; Cl3 9.20 6.46 10.03; N4 8.46 9.86 9.90; C5 8.04 10.69 10.57; C6 7.50 11.73 11.41; H7 8.20 12.57 11.46; H8 7.33 11.34 12.42; H9 6.55 12.08 11.00; N10 10.65 8.62 7.80; C11 11.68 8.59 7.29; C12 12.97 8.55 6.65; H13 13.48 9.49 6.79; H14 12.84 8.36 5.58; H15 13.56 7.74 7.08"}, {"state": "HCl", "formula": "HCl", "bonded_neighbours_Å": {"H1": "Cl2 1.28"}, "bader_charges_e": {"H1": 0.29, "Cl2": -0.29}}, {"state": "H₂O", "formula": "H₂O", "bonded_neighbours_Å": {"H1": "O2 0.96"}, "bader_charges_e": {"H1": 0.57, "O2": -1.14}}]}, "run_times": ["r²SCAN+rVV10 relaxation in our DFT code, with the learned potential PET-MAD choosing the steps, 16 runs (96 to 112 atoms): 30 to 506 s each on 16 vCPUs (AMD EPYC, AMD EPYC 9755, Intel Xeon).", "r²SCAN+rVV10 single point in our DFT code, with a search for lower electronic states, 16 runs (96 to 112 atoms): 42 to 140 s each on 16 vCPUs (AMD EPYC, AMD EPYC 9755, Intel Xeon, Intel Xeon 6975P-C).", "search for low forms with the learned potential PET-MAD and D3(BJ), 22 runs (97 to 124 atoms): 858 to 3,289 s each on 16 vCPUs (AMD EPYC, Intel Xeon).", "search for low forms with the learned potential PET-MAD and D3(BJ) (96 atoms): 1,757 s on 32 vCPUs (AMD EPYC).", "rev-vdW-DF2 single point in our DFT code, with a search for lower electronic states, 5 runs (96 to 112 atoms): 24 to 96 s each on 16 vCPUs (AMD EPYC, AMD EPYC 9755).", "RPBE single point in our DFT code, with a search for lower electronic states, 5 runs (96 to 112 atoms): 19 to 79 s each on 16 vCPUs (AMD EPYC, AMD EPYC 9755, Intel Xeon).", "HSE06-D3(BJ) single point in our DFT code, with a search for lower electronic states, 3 runs (96 to 112 atoms): 13 to 20 s each on one H100.", "ωB97M-V single point in our DFT code, with a search for lower electronic states, 3 runs (96 to 97 atoms): 21 to 29 s each on one H200.", "ωB97M-V single point in our DFT code, with a search for lower electronic states, 2 runs (106 to 112 atoms): 27 to 28 s each on one H100.", "search for a molecule's low forms with the learned potential OrbMol-v2, 4 runs (2 to 15 atoms): 8 to 42 s each on 8 vCPUs (AMD EPYC).", "r²SCAN+rVV10 relaxation of a molecule in our DFT code, with the learned potential OrbMol-v2 choosing the steps, 4 runs (2 to 15 atoms): 13 to 50 s each on 16 vCPUs (AMD EPYC).", "r²SCAN+rVV10 single point of a molecule in our DFT code, with a search for lower electronic states, 3 runs (2 to 6 atoms): 32 to 62 s each on 8 vCPUs (AMD EPYC, Intel Xeon).", "rev-vdW-DF2 single point of a molecule in our DFT code, with a search for lower electronic states, 3 runs (2 to 6 atoms): 18 to 24 s each on 8 vCPUs (AMD EPYC).", "RPBE single point of a molecule in our DFT code, with a search for lower electronic states, 3 runs (2 to 6 atoms): 9 to 12 s each on 8 vCPUs (AMD EPYC).", "HSE06-D3(BJ) single point of a molecule in our DFT code, with a search for lower electronic states, 3 runs (2 to 6 atoms): 17 to 26 s each on 8 vCPUs (AMD EPYC).", "a run of our DFT code that needed more memory (6 atoms): 226 s on 8 vCPUs (Intel Xeon).", "ωB97M-V single point of a molecule in our DFT code, with a search for lower electronic states, 2 runs (6 to 15 atoms): 77 to 376 s each on 16 vCPUs (AMD EPYC, Intel Xeon).", "HSE06-D3(BJ) single point in our DFT code, with a search for lower electronic states, 2 runs (97 atoms): 15 to 19 s each on one H200.", "r²SCAN+rVV10 single point of a molecule in our DFT code, with a search for lower electronic states (15 atoms): 85 s on 16 vCPUs (Intel Xeon).", "rev-vdW-DF2 single point of a molecule in our DFT code, with a search for lower electronic states (15 atoms): 40 s on 16 vCPUs (AMD EPYC).", "RPBE single point of a molecule in our DFT code, with a search for lower electronic states (15 atoms): 13 s on 16 vCPUs (AMD EPYC).", "HSE06-D3(BJ) single point of a molecule in our DFT code, with a search for lower electronic states (15 atoms): 52 s on 16 vCPUs (AMD EPYC).", "ωB97M-V single point of a molecule in our DFT code, with a search for lower electronic states, 2 runs (2 to 3 atoms): 60 to 66 s each on 8 vCPUs (AMD EPYC).", "r²SCAN+rVV10 single point of the bulk crystal in our DFT code, with a search for lower electronic states (2 atoms): 5 s on 16 vCPUs (AMD EPYC).", "rev-vdW-DF2 single point of the bulk crystal in our DFT code, with a search for lower electronic states (2 atoms): 4 s on 16 vCPUs (AMD EPYC).", "RPBE single point of the bulk crystal in our DFT code, with a search for lower electronic states (2 atoms): 4 s on 16 vCPUs (AMD EPYC).", "HSE06-D3(BJ) single point of the bulk crystal in our DFT code, with a search for lower electronic states (2 atoms): 14 s on one H200.", "ωB97M-V single point of the bulk crystal in our DFT code, with a search for lower electronic states (2 atoms): 16 s on one H100."]}